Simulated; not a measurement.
{"formula": "CuFeSe2", "space_group": "P-42m", "property": "relaxed structure and ground state", "method": {"name": "vdW-DF2", "program": "VASP 6.6.1", "in_general": "The crystal is relaxed with density functional theory in VASP, a plane-wave PAW code, using vdW-DF2, a nonlocal van der Waals functional, with spin. DFT starts from a learned potential's guess (PET-MAD or PET-OMat) where that lies near the starting structure, and from the starting structure too where the guess goes far. A few collinear magnetic orders are tried wherever a moment survives, and the relaxation keeps the starting symmetry unless such an order lowers it. All this is at 0 K, for perfectly ordered crystals, without zero-point energy, spin–orbit coupling or a Hubbard U. VASP gives the energies, forces and stresses, and our own optimiser moves the atoms and the cell, with the stress corrected for the finite cutoff.", "caveats": ["This functional's exchange is a GGA's, which makes a magnetic insulator's gap far too narrow, or closes it. In our test rev-vdW-DF2 gave NiCl₂ 1.0 eV, where HSE06 gave 4.2.", "X-rays barely tell Cu from Fe. Here Fe is on two sites in equal numbers, as Mössbauer spectra show. The structure was published in P-42c, but lies within 0.1 Å of one in P-42m with half the cell."]}, "notes": ["This functional's exchange is a GGA's, which makes a magnetic insulator's gap far too narrow, or closes it. In our test rev-vdW-DF2 gave NiCl₂ 1.0 eV, where HSE06 gave 4.2."], "caution": "Some of these results are doubtful; see the notes after them.", "structure": {"cell": {"a": 5.769, "c": 5.677}, "sites": [["Cu", "2e", 0.5, 0, 0], ["Fe", "1a", 0, 0, 0], ["Fe", "1c", 0, 0, 0.5], ["Se", "4n", 0.2442, 0.2442, 0.2591]], "relaxed_in": "vdW-DF2", "starting_structure": "a guess, made by exchanging Cu and Fe in an entry of the Crystallography Open Database", "before_relaxation": {"space_group": "P-42c", "cell": {"a": 5.53, "c": 11.049}, "sites": [["Fe", "2a", 0, 0, 0.25], ["Fe", "2e", 0, 0, 0], ["Cu", "4m", 0, 0.5, 0.0001], ["Se", "8n", 0.2487, 0.2597, 0.1254]]}}, "values": {"volume_Å3_per_atom": 23.62, "density_g_per_cm3": 4.88, "formation_energy_eV_per_atom": -0.298, "band_gap_eV": 0.26, "least_direct_gap_eV": 0.5, "magnetic_order": "antiferromagnetic", "net_spin_moment_μB_per_formula_unit": 0.0, "largest_atomic_spin_moment_μB": 2.87}, "notes_on_the_results": {"notes": ["Relaxed CuFeSe₂: space group P-42m, 8 atoms in the primitive cell, 23.62 Å³ per atom, 4.88 g/cm³", "The crystal began in space group P-42c with 16 atoms in the primitive cell, and ended within 0.03 Å of this higher symmetry.", "Neighbours: Cu has 4 Se at 2.51 Å and 2 Fe at 2.88 Å [CuSe₄ tetrahedron]. Fe1 has 4 Se at 2.48 Å, 2 Fe at 2.84 Å and 4 Cu at 2.88 Å [FeSe₄ tetrahedron]. Fe2 has 4 Se at 2.42 Å and 2 Fe at 2.84 Å [FeSe₄ tetrahedron]. Se has 2 Fe at 2.42 and 2.48 Å and 2 Cu at 2.51 Å.", "DFT ends in this structure both from the starting structure and from a learned potential's guess.", "Formation energy: −0.298 eV per atom, from fcc Cu (space group Fm-3m), ferromagnetic bcc Fe (space group Im-3m) and trigonal Se (space group P3_121).", "Magnetism: antiferromagnetic, with no net moment. Spins are opposed in all of the Fe1–Fe2 pairs at 2.84 Å. The spins form alternating (112) layers, 2.3 Å apart. The moments within atomic spheres, whose radii are about 0.4 of each atom's shortest bond and so grow with it, are Fe2 ±2.87, Fe1 ±2.87 μB.", "This is the lowest state found from 12 collinear starts. On the structure relaxed from parallel spins, rougher runs with fewer k-points give the states these energies in meV per Fe, by the share of pairs that are opposed: all of Fe1–Fe2 at 2.83 Å, none of Fe2–Fe2 at 5.66 Å and half at 5.80 Å, −281; this order (all of Fe1–Fe2 at 2.83 Å, none of Fe2–Fe2 at 5.66 Å and all at 5.80 Å), −281; all of Fe1–Fe2 at 2.83 Å, none of Fe2–Fe2 at 5.66 Å and none at 5.80 Å, −274; parallel, 0. With each relaxed and with the full k-points, this state lies 285 meV per Fe below parallel spins. The order that is lowest in the list has no final run to set against this one, so the pattern of the opposed spins is in doubt. The list leaves out further states, from −127 up.", "Band gap (vdW-DF2): 0.26 eV, indirect. The least direct gap is 0.50 eV. That is in the zone of the magnetic cell, which is twice as large as the crystal's primitive cell and folds its bands."], "on_the_method": {"caveats": ["The order that is lowest in the list has no final run to set against this one, so the pattern of the opposed spins is in doubt."]}}, "run_times": {"this_calculation": ["The learned potential PET-OMat, first guess at the structure, which DFT may not use (16 atoms): 8 s on 4 vCPUs (Intel Xeon).", "VASP, vdW-DF2 single point, 15 runs: from 89 s (16 atoms, 64 k-points, light settings) to 13 min (32 atoms, 32 k-points, spin-polarised, light settings) on 32 vCPUs, summing to 80 min.", "The learned potential PET-OMat, finite-difference Hessian to precondition DFT's relaxation, 7 runs: from 7 s to 11 s (both of those: 16 atoms) on 4 vCPUs, summing to 62 s.", "VASP, vdW-DF2 relaxation, 7 runs (spin-polarised): from 14 min (16 atoms, 128 k-points, 3 steps) to 46 min (32 atoms, 64 k-points, 3 steps) on 32 vCPUs (AMD EPYC), summing to 2.9 h.", "VASP, vdW-DF2 single point with band energies (16 atoms, 54 k-points, bands at 77 k-points, spin-polarised): 13 min on 32 vCPUs (AMD EPYC).", "Together these used 143 vCPU-hours."]}}